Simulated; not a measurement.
{"material": "amorphous B₅₀Y₃₂Al₁₈ oxynitride with 20% N", "nominal_atomic_percent": {"Al": 7.62, "B": 21.15, "N": 11.54, "O": 46.15, "Y": 13.54}, "how_its_cells_were_made": "The learned potential PET-MAD-S 1.6 cooled 6 melts of about 104 atoms (starting temperature 3600 to 3700 K) at 99 to 100 K/ps, with its pressure corrected to DFT's, to 45% of their starting temperature, and then to 300 K in a few ps. VASP, in r²SCAN+rVV10 without spin, then relaxed each glass's atoms and volume at 0 K. Springs kept the hot anions from pairing. So fast a quench leaves more disorder than a real glass has, and the composition may really crystallise or unmix.", "caution": "Some of these results are doubtful; see the notes after them.", "cell": "Number 2 of 6. One cell's values scatter about the glass's.", "atoms_in_the_cell": {"Al": 8, "B": 22, "N": 12, "O": 48, "Y": 14}, "structure": {"method": "A learned potential's quench, last relaxed in r²SCAN+rVV10 by our DFT code.", "cubic_cell_side_angstrom": 10.71, "positions_angstrom": {"Al": [[5.17, 9.27, 7.58], [6.44, 1.85, 4.04], [2.23, 2.62, 2.18], [9.91, 0.65, 2.24], [3.16, 8.85, 0.28], [0.22, 2.12, 5.81], [4.82, 9.79, 4.8], [8.12, 7.49, 3.64]], "B": [[2.37, 0.83, 4.13], [1.66, 6.78, 3.25], [6.84, 3.08, 7.31], [10.0, 9.22, 3.82], [4.96, 5.84, 7.6], [2.93, 8.92, 6.79], [8.4, 3.02, 5.59], [1.62, 10.47, 1.91], [8.08, 1.8, 2.01], [9.77, 3.53, 1.19], [10.05, 0.17, 7.8], [5.25, 5.21, 9.85], [7.18, 2.76, 9.53], [3.19, 5.04, 8.91], [4.8, 3.6, 3.19], [3.16, 0.1, 8.8], [0.88, 8.01, 5.44], [4.99, 10.34, 10.28], [10.41, 10.35, 5.29], [9.21, 6.15, 9.57], [1.63, 4.18, 6.63], [9.39, 9.13, 9.17]], "N": [[10.06, 10.67, 3.91], [1.79, 8.1, 6.5], [10.53, 8.89, 5.15], [7.65, 2.46, 8.35], [3.27, 9.81, 7.81], [10.24, 0.49, 6.4], [9.36, 2.25, 1.62], [3.51, 10.54, 10.19], [5.47, 5.85, 0.31], [3.59, 6.04, 8.01], [9.69, 3.23, 5.12], [1.98, 0.88, 2.74]], "O": [[10.71, 8.77, 9.2], [1.75, 1.72, 4.99], [2.24, 9.26, 1.76], [1.88, 4.78, 9.21], [9.01, 9.91, 8.04], [4.16, 4.29, 9.64], [1.29, 4.0, 2.66], [7.08, 7.27, 2.24], [7.61, 3.9, 6.38], [10.47, 3.67, 0.03], [0.86, 6.72, 2.17], [3.99, 3.07, 2.18], [4.96, 8.66, 3.47], [9.39, 4.67, 1.89], [8.59, 8.78, 10.22], [3.05, 1.48, 8.51], [5.61, 0.39, 0.54], [10.61, 0.78, 8.82], [4.98, 2.8, 4.32], [2.88, 4.0, 6.08], [5.45, 4.78, 3.03], [0.99, 6.91, 4.5], [10.44, 6.32, 10.25], [0.96, 3.06, 7.14], [8.57, 6.05, 4.49], [5.69, 9.76, 9.26], [5.92, 5.55, 8.61], [9.47, 8.44, 2.84], [7.06, 2.56, 2.53], [3.39, 0.15, 4.73], [4.87, 8.48, 0.68], [1.09, 5.41, 6.59], [7.59, 8.46, 5.0], [8.1, 0.39, 2.07], [6.08, 0.16, 3.93], [5.37, 5.93, 6.31], [4.11, 8.5, 6.06], [2.23, 2.68, 0.42], [6.59, 3.11, 10.63], [5.53, 2.89, 7.18], [7.67, 1.82, 5.3], [8.09, 5.9, 10.29], [2.95, 6.45, 3.34], [2.12, 7.53, 10.44], [5.6, 10.52, 6.38], [6.51, 8.07, 7.65], [0.37, 10.51, 1.24], [9.21, 6.41, 8.21]], "Y": [[3.83, 1.97, 6.33], [4.3, 2.19, 10.68], [4.83, 6.85, 2.28], [10.34, 4.91, 3.93], [1.04, 6.91, 8.41], [0.98, 2.49, 9.31], [0.05, 8.28, 0.69], [6.35, 9.69, 2.1], [7.19, 4.87, 1.41], [1.29, 5.12, 0.68], [7.73, 10.32, 6.06], [7.58, 6.41, 6.51], [3.17, 6.27, 5.71], [6.62, 7.61, 9.86]]}}, "density": {"method": "The volume that VASP's r²SCAN+rVV10 gave after the learned potential's quench.", "known_error": "It was 4% from the measured density (root mean square) in 45 oxide glasses and dense films.", "g_per_cm3": 3.56}, "thermal_conductivity": {"method": "Calculated by the harmonic theory of Allen and Feldman, in r²SCAN+rVV10 without spin, by our plane-wave PAW DFT code. That relaxed the cell's atoms again at its volume, to 0.003 eV/Å, and found its force constants by perturbation theory, at 500 eV and Γ. They were interpolated to 4×4×4 wavevectors, with the long-ranged forces of the Born charges. A mode's diffusivity sums its couplings to the others by the heat flux, and we gave that sum's delta function a Gaussian's standard deviation of 1.4 meV, which is four spacings of the lower half of the modes. The modes have Bose–Einstein statistics, and the structure is frozen at every temperature. Anharmonicity, the long free paths of sound waves, any electrons' heat and a film's interfaces are left out.", "known_error": "It usually reads low, and it failed its check on films. For about 55 bulk oxide glasses at room temperature, it gave a median 0.8 of the measured value, and 0.65 to 1.1 for eight in ten. About a quarter of those were measured as diffusivities, which we multiplied by our own heat capacities. For 19 oxide and nitride films the median was 0.8 too, but that range was 0.5 to 1.6, and it predicted the changes between one laboratory's films no better than assuming none. In–Zn and In–Ga–Zn oxides read 0.45 to 0.75, and no oxide of Hf or Zr could be checked. Other temperatures are nearly unchecked, and the cold values can be much lower still, as Si₃N₄'s was at 100 K.", "at_300_k_w_per_m_k": 0.706, "along_x_y_and_z_at_300_k_w_per_m_k": [0.669, 0.692, 0.758], "by_temperature_w_per_m_k": {"100 K": 0.395, "150 K": 0.525, "200 K": 0.609, "250 K": 0.666, "300 K": 0.706, "400 K": 0.76, "500 K": 0.794, "600 K": 0.817}}, "dielectric_response": {"method": "Perturbation theory in r²SCAN+rVV10 by our DFT code, on a shifted 2×2×2 mesh, with the ions' part from the harmonic modes at Γ. One soft mode can dominate that part in a cell.", "known_error": "These weren't themselves checked against measurements. In 356 oxide cells both constants were a median 2% above those of a method in VASP, whose static constant erred by about 25% against measured oxides. That one was 1.6 to 1.8 times too high for five of nine films with much La or Zr, and only 0.4 to 0.6 of the four highest measured constants, those of Nb₂O₅, SrTa₂O₆, LaLuO₃ and a bismuth borate.", "electronic_dielectric_constant": 3.27, "static_dielectric_constant": 10.4, "mean_born_charges_e": {"Al": 2.71, "B": 2.1, "N": -2.14, "O": -1.97, "Y": 3.73}}, "notes_on_the_results": {"caution": ["In this cell, as last relaxed in r²SCAN+rVV10 by our DFT code, boron has only two neighbours within 2 Å at 1 of 22 sites. The learned potential's fast quench often leaves such atoms, which a real glass needn't have. In r²SCAN+rVV10, cells with them typically have a harmonic mode at 1,800 to 2,100 cm⁻¹, which cells without them lack."]}, "run_times": ["r²SCAN+rVV10 relaxation, perturbation theory with a field and Allen–Feldman sums in our DFT code (104 atoms): 477 s on 16 vCPUs (AMD EPYC)."]}